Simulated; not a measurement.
{"formula": "Ti6NiSn2", "space_group": "P-62m", "property": "magnetic ordering temperature, exchange couplings and magnons", "method": {"name": "r²SCAN linear response, with a classical Monte Carlo", "program": "The DFT code and UppASD 6.0.2"}, "notes": ["The spins are turned slightly, with all the electrons free to relax, and the energy is mapped on E = −Σ J e·e over pairs of unit vectors, so a positive J favours parallel spins.", "The response is on a k-mesh of 384 points, with 192 empty bands and a smearing of 0.1 eV.", "The model leaves out anisotropy, which can hold a collinear order against a small gain.", "The Curie–Weiss temperature is much rougher than an ordering temperature, and can have the wrong sign where couplings compete.", "A coupling's neighbours are the number of such pairs that an atom of its first site has, on average.", "An element's sites are numbered as they come in the structure.", "The values leave out spin–orbit coupling.", "The remaining notes are on the crystal's structure and ground state.", "r²SCAN can give a metal moments that are too large, or that the real one lacks, and can choose the wrong order."], "caution": "Some of these results are doubtful; see the notes after them.", "values": {"neel_temperature_K": null, "mean_field_temperature_K": null, "curie_weiss_temperature_K": -348, "model_keeps_the_order": false, "magnon_bandwidth_meV": null, "mean_spins_with_what_they_induce_μB": {"Ti1": 0.91}, "chief_couplings": [{"pair": "Ti1–Ti1", "distance_Å": 3.29, "neighbours": 1.33, "spins": "opposed", "J_meV": -36.9}, {"pair": "Ti1–Ti1", "distance_Å": 3.29, "neighbours": 0.667, "spins": "opposed", "J_meV": -26.1}, {"pair": "Ti1–Ti1", "distance_Å": 4.02, "neighbours": 4, "spins": "67% opposed", "J_meV": {"from": -17.3, "to": -12.6}}, {"pair": "Ti1–Ti1", "distance_Å": 4.94, "neighbours": 2, "spins": "parallel", "J_meV": 3.2}, {"pair": "Ti1–Ti1", "distance_Å": 5.2, "neighbours": 2.67, "spins": "parallel", "J_meV": 3.8}, {"pair": "Ti1–Ti1", "distance_Å": 5.2, "neighbours": 5.33, "spins": "half opposed", "J_meV": 2.2}, {"pair": "Ti1–Ti1", "distance_Å": 5.94, "neighbours": 1.33, "spins": "opposed", "J_meV": 2.6}, {"pair": "Ti1–Ti1", "distance_Å": 5.94, "neighbours": 2.67, "spins": "opposed", "J_meV": 1.9}, {"pair": "Ti1–Ti1", "distance_Å": 7.45, "neighbours": 6, "spins": "67% opposed", "J_meV": {"from": -1.0, "to": 0.9}}]}, "structure": {"cell": {"a": 7.454, "c": 3.293}, "sites": [["Ti", "3f", 0.3829, 0, 0], ["Ti", "3g", 0.7587, 0, 0.5], ["Ni", "1a", 0, 0, 0], ["Sn", "2d", "1/3", "2/3", 0.5]], "relaxed_in": "r²SCAN", "starting_structure": "a calculated one from the Alexandria database"}, "ground_state": {"method": "r²SCAN", "program": "dft", "energy_above_hull_meV_per_atom": 30, "magnetic_order": "antiferromagnetic"}, "notes_on_the_results": {"notes": ["With all its spins parallel, the crystal lies 27 meV per spin above this order in r²SCAN, which is far less than in the model. So its spins don't follow the model, and none of these values can be relied on.", "In this calculation it is a metal. The moment on Ni (0.23 μB) counts as induced, and not as a spin.", "All of one atom's couplings add up to: Ti1 +94.0 meV. In such a sum each counts as positive where it favours this order. The model fades them out between 7 and 14 Å, and each sum is of the faded ones, though the chief couplings are given whole. Pairs that the crystal's symmetry relates have different couplings in this order, which no Heisenberg model on a rigid lattice would give. The couplings are therefore averaged, and then add up to: Ti1 +90.6 meV. In the model, parallel spins lie 91 meV per spin above this order, with the structure held.", "Cooled in UppASD, the model ends in a spiral or canted state, 9.3 meV per spin below this order. That gain is 17.1% of the cooled state's energy. In that state the Ti1–Ti1 pairs at 4.02 Å that are parallel in this order have a mean cosine of −0.50, and the Ti1–Ti1 pairs at 4.02 Å that are opposed in this order have a mean cosine of −0.50. That is for the averaged couplings. With those that were calculated, a small turn lowers this order's energy markedly, so a canted state or another order may lie lower.", "In a classical Monte Carlo (UppASD) the cooled state orders at 197 K, against 423 K in mean field. Since that state isn't the collinear order that was calculated, neither of its temperatures is given as a value. Couplings from small turns may not hold so far from the calculated order, so they suggest only that turning some spins would lower it. Moments this small change their size as they turn, which the model leaves out, so the temperatures may be wrong by a factor of two or more."]}, "run_times": {"this_property": ["r²SCAN single point (18 atoms, 72 k-points, spin-polarised, light settings): 49 s on 4 vCPUs (AMD EPYC).", "r²SCAN single point with exchange couplings (18 atoms, 384 k-points, spin-polarised): 2.7 h on 16 vCPUs (AMD EPYC).", "UppASD, classical Heisenberg Monte Carlo temperature scan with the model's ground state (6 spins and 660 couplings per cell, supercells of some thousands of spins): 51 s on 16 vCPUs (AMD EPYC).", "Together these used 43 vCPU-hours."]}}